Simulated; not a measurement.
{"formula": "Cd3BeS4", "space_group": "P-43m", "property": "Raman spectrum", "method": {"name": "harmonic modes at Γ, from force constants, Born charges and Raman tensors by perturbation theory in r²SCAN, with Placzek's formula for a powder's areas at 532 nm and 300 K, off resonance", "program": "The DFT code, with our own scripts for the modes, their symmetries and their areas", "known_error": "In our tests on 40 insulators, half of 110 measured Raman lines were met within 1.4%, and nine in ten within 7%; the line of largest area was the one that is measured strongest in 8 of 10 crystals (whose spectra we took from memory), and no efficiency was set against a measured one."}, "notes": ["Strongest means of largest area. Widths aren't calculated, and a narrow line may stand taller.", "Only a few kinds of bond are examined in naming a mode's motion, so it may also stretch others.", "Stability away from Γ wasn't calculated.", "The remaining notes are on the crystal's structure and ground state.", "The gap in r²SCAN is typically 20 to 30% too narrow, by our tests."], "caution": "Some of these results are doubtful; see the notes after them.", "values": {"lines_allowed_by_symmetry": 6, "strongest_line_cm-1": 88, "strongest_line_percent_of_area": 46, "strongest_line_efficiency_1e-9_per_cm_per_sr": 570, "total_efficiency_1e-9_per_cm_per_sr": 1200, "lines": [{"frequency_cm-1": 88, "symmetry": "T2", "area_percent_of_strongest": 100, "kinetic_energy_and_motion": "Cd 83%"}, {"frequency_cm-1": 213, "symmetry": "T2", "area_percent_of_strongest": 17, "kinetic_energy_and_motion": "S 58%, Cd 38%; shifts BeS₄ groups"}, {"frequency_cm-1": 267, "symmetry": "T2", "area_percent_of_strongest": 16, "kinetic_energy_and_motion": "S 91%; bends BeS₄ groups"}, {"frequency_cm-1": 303, "symmetry": "E", "area_percent_of_strongest": 4, "kinetic_energy_and_motion": "S 100%; bends BeS₄ groups"}, {"frequency_cm-1": 312, "symmetry": "A1", "area_percent_of_strongest": 74, "kinetic_energy_and_motion": "S 100%; stretches Be–S symmetrically"}, {"frequency_cm-1": 454, "symmetry": "T2", "area_percent_of_strongest": 6, "kinetic_energy_and_motion": "Be 89%; stretches Be–S antisymmetrically"}], "optical_modes_by_where_symmetry_allows_them": {"Raman": "A1 + E", "Raman and infrared": "4T2", "neither Raman nor infrared": "2T1"}, "mean_electronic_permittivity": 5.42}, "structure": {"cell": {"a": 5.616}, "sites": [["Cd", "3c", 0, 0.5, 0.5], ["Be", "1a", 0, 0, 0], ["S", "4e", 0.2216, 0.2216, 0.2216]], "relaxed_in": "r²SCAN", "starting_structure": "a calculated one from the Alexandria database"}, "ground_state": {"method": "r²SCAN", "program": "dft", "energy_above_hull_meV_per_atom": 51, "magnetic_order": "none"}, "notes_on_the_results": {"notes": ["The line at 312 cm⁻¹ is 74% as strong as the strongest, so the calculation's error could make them change places.", "With a least direct gap of only 2.20 eV in r²SCAN, the Raman strengths are rough, and in our test a gap of 1.2 eV gave ZnO the wrong strongest line. They grow fast as a gap narrows, so any error in the gap shows in them, and a laser of 2.33 eV that is near the real gap, or above it, gives other strengths, by resonance.", "Polar modes are given at their transverse frequencies, with only the Raman area that is scattered within about 15 cm⁻¹ of those. Their longitudinal and oblique waves scatter at other frequencies, up to 492 cm⁻¹, and are left out of the lines, the total and the shares."]}, "run_times": {"this_property": ["r²SCAN DFPT Γ-point phonons, permittivity and Born charges with their ground state (8 atoms, 5×5×5 k-mesh, further k-points of its own for the field's response): 24 s on 16 vCPUs (AMD EPYC).", "r²SCAN DFPT Raman tensors and χ⁽²⁾ with their ground state (8 atoms, 4×4×4 k-mesh, 6×6×6 k-mesh for the density and further k-points of its own for the field's response): 71 s on 16 vCPUs (Intel Xeon).", "Together these used 25 vCPU-minutes."]}}